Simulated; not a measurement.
{"formula": "Rb2CrCl4F2", "space_group": "Fmmm", "property": "magnetic ground state among collinear orders", "method": {"name": "r²SCAN+U+rVV10 (U = 1 eV on Cr)", "program": "dft", "known_error": "On oxides and halides with a U in our tests, it told rightly whether a magnet has a net moment or is an antiferromagnet in 158 of 184, missed measured ordered moments by 0.3 μB on average, and gave an order to 10 of 11 that really have none. Its competing phases and elements may have used any of our builds. Put on one zero, their energies agreed within 0.13 meV per atom in nine of ten, but about one magnetic run in fifty ended in another state."}, "notes": ["The moments are spins alone, and a site's is that within a sphere whose radius is about 0.4 of its atom's shortest bond.", "A label such as Cl1 counts that element's sites, in the structure's order.", "In our tests on five chlorides and bromides, the gap in r²SCAN with a U was up to 1.5 eV too narrow. We have tested no fluoride, whose gap may be several eV too narrow.", "With a U, an order of the d orbitals can distort a crystal far more than it really does."], "caution": "Some of these results are doubtful; see the notes after them.", "values": {"magnetic_order": "antiferromagnetic", "kind_of_order_is_decided_in_this_method": true, "net_moment_μB_per_formula_unit": 0.0, "site_moments_μB": {"Cr": [1.64, -1.64], "Cl1": [0.03, -0.03]}, "list_of_orders": [{"order": "the ground state's order (spins opposed in none of the Cr–Cr pairs at 6.63 Å and all at 6.74 Å)", "energy_meV_per_magnetic_atom": -1.4}, {"order": "spins opposed in all of the Cr–Cr pairs at 6.63 Å and none at 6.74 Å", "energy_meV_per_magnetic_atom": -1.3}, {"order": "spins opposed in half of the Cr–Cr pairs at 6.63 Å and half at 6.74 Å", "energy_meV_per_magnetic_atom": -0.7}, {"order": "spins opposed in all of the Cr–Cr pairs at 6.63 Å and all at 6.74 Å", "energy_meV_per_magnetic_atom": -0.2}, {"order": "parallel spins", "energy_meV_per_magnetic_atom": 0}]}, "structure": {"cell": {"a": 9.186, "b": 9.557, "c": 9.865}, "sites": [["Rb", "8f", 0.25, 0.25, 0.25], ["Cr", "4a", 0, 0, 0], ["Cl", "8h", 0, 0.2407, 0], ["Cl", "8i", 0, 0, 0.2364], ["F", "8g", 0.1947, 0, 0]], "relaxed_in": "r²SCAN+U+rVV10 (U = 1 eV on Cr)", "starting_structure": "a calculated one, made by putting other elements into a structure from the Materials Project or the Crystallography Open Database and relaxing it with the learned potential PET-OMat"}, "ground_state": {"method": "r²SCAN+U+rVV10", "program": "dft", "energy_above_hull_meV_per_atom": 75}, "notes_on_the_results": {"notes": ["By their coarse meshes of k-points, the list's energies can be several meV off.", "The crystal's relaxation began in space group I4/mmm with 9 atoms in the primitive cell, and didn't keep that symmetry.", "Spins are parallel out to 6.63 Å, and opposed in all of the Cr–Cr pairs at 6.74 Å and in all at 6.87 Å. The spins form alternating (001) layers, 4.9 Å apart. In the usual tetragonal axes of the undistorted crystal, they are (110) layers. With its spins parallel, the net moment is 2.00 μB per formula unit, which counts the spin outside the spheres too.", "This is the lowest state found from six collinear starts. The list's distances and energies, per Cr, are from rougher runs with fewer k-points, on the structure relaxed from parallel spins. With the full k-points, and relaxed only where that promised a gain, this state lies 1.4 meV per Cr below parallel spins. Relaxing this order promised next to no gain, so its structure is the one to which the parallel start relaxed. The list leaves out the state without moments, which lies at +1614.", "The electrons with a U may settle in several states, and this is the lowest that a search found in this cell. The orbitals with a U have less symmetry than the starting structure, and the atoms were free to follow. A run that starts from free atoms' orbitals, with high parallel spins, ends instead in a metal. That lies 28 meV per atom above the lowest state that a search of the orbitals finds, with both on a starting guess that a learned potential had relaxed and DFT hadn't."]}}